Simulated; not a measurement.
{"formula": "BaP4O11", "space_group": "P2_1/c", "property": "effective masses", "method": {"name": "r²SCAN without spin–orbit coupling or phonons, as the bare bands' conductivity masses, averaged over each edge's carriers at 300 K", "program": "The DFT code and BoltzTraP2 26.3.1", "known_error": "We have no test on bands as narrow as its holes', whose masses depend strongly on the functional, and whose real carriers often hop as small polarons, while in our tests the electrons' masses of 12 semiconductors were 8% off HSE06's."}, "notes": ["A carrier's mass is the harmonic mean over directions.", "The distance to the next band is the least at one k-point, among the states within 0.1 eV of the edge.", "A density-of-states mass gives the effective density of states at 300 K, and can lie under the conductivity mass where a band isn't parabolic.", "Values are capped at 50 mₑ. A heavier mass is only rough, and the interpolation's noise can make it far too light.", "Coordinates of k are in the reciprocal axes of the conventional cell.", "The remaining notes are on the crystal's structure and ground state.", "The gap in r²SCAN is typically 20 to 30% too narrow, by our tests."], "caution": "Some of these results are doubtful; see the notes after them.", "values": {"electron_mass_mₑ": 0.6, "electron_masses_by_direction_mₑ": {"along c": 0.58, "along b": 0.59, "normal to the bc plane": 0.63}, "electron_density_of_states_mass_mₑ": 0.6, "effective_density_of_conduction_states_at_300_K_per_cm3": 1.2e+19, "conduction_bottom_at": "Γ", "distance_to_the_next_conduction_band_eV": 0.67, "hole_mass_mₑ": 15, "hole_masses_by_direction_mₑ": {"along b": 6.8, "normal to the bc plane": 22, "along c": "over 50"}, "hole_density_of_states_mass_mₑ": 12, "effective_density_of_valence_states_at_300_K_per_cm3": 1.1e+21, "valence_top_at": "zone-boundary point k = (0.5, 0, 0)", "distance_to_the_next_valence_band_eV": 0.0}, "structure": {"cell": {"a": 9.377, "b": 12.836, "c": 13.034, "beta": 133.67}, "sites": [["Ba", "4e", 0.0379, 0.0178, 0.2688], ["P", "4e", 0.3391, 0.2119, 0.9199], ["P", "4e", 0.3831, 0.6657, 0.6108], ["P", "4e", 0.3882, 0.6676, 0.2748], ["P", "4e", 0.4964, 0.0008, 0.6922], ["O", "4e", 0.1919, 0.2042, 0.3435], ["O", "4e", 0.2141, 0.6108, 0.4842], ["O", "4e", 0.2225, 0.6141, 0.2401], ["O", "4e", 0.306, 0.5187, 0.0467], ["O", "4e", 0.287, 0.1005, 0.8943], ["O", "4e", 0.3104, 0.7495, 0.6557], ["O", "4e", 0.3173, 0.5217, 0.7697], ["O", "4e", 0.4585, 0.0963, 0.7552], ["O", "4e", 0.4814, 0.2373, 0.089], ["O", "4e", 0.4592, 0.0967, 0.2071], ["O", "4e", 0.5057, 0.7352, 0.5966]], "relaxed_in": "r²SCAN", "starting_structure": "a calculated one from the Materials Project"}, "ground_state": {"method": "r²SCAN", "program": "dft", "energy_above_hull_meV_per_atom": 5, "magnetic_order": "none"}, "notes_on_the_results": {"notes": ["The valence band comes within 0.02 eV of its top at Γ too.", "Holes, whose edge lies at the zone-boundary point k = (0.5, 0, 0): 6.79 mₑ along b, 21.8 normal to the bc plane and 380 along c, with a harmonic mean of 15.3. Their band comes within 0.02 eV of that edge at Γ, where the gap counts as direct. Their density-of-states mass, with all bands and valleys, is 12.4 mₑ. At the edge's own wavevector, the next band lies 0.05 eV lower. Among the states within 0.1 eV of the edge, that vertical distance falls to zero.", "A check of the slopes at some points suggests that the interpolation makes the holes about 9% too heavy.", "The remaining notes are on the crystal's structure and ground state.", "Learned potentials relaxed some other structures of this formula and put them higher, and DFT didn't calculate them, so one may still be lower."]}, "run_times": {"this_property": ["r²SCAN single point with band energies, 7 runs (64 atoms, 8 k-points): from 12 s (bands at 1 k-point) to 6.5 min (bands at 320 k-points) on 16 vCPUs, summing to 18 min.", "BoltzTraP2, band interpolation and Boltzmann transport (64 atoms, 16 bands, 421 irreducible k-points): 11 s on 4 vCPUs (AMD EPYC).", "Together these used 4.7 vCPU-hours."]}}